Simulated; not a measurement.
{"material": "amorphous La₄₄Ta₃₁Al₂₅ oxide", "nominal_atomic_percent": {"Al": 8.9, "La": 15.66, "O": 64.41, "Ta": 11.03}, "how_its_cells_were_made": "The learned potential PET-MAD-S 1.6 cooled 6 melts of about 101 atoms (starting temperature 4100 to 4500 K) at 90 to 99 K/ps, with its pressure corrected to DFT's, to 45% of their starting temperature, and then to 300 K in a few ps. VASP, in r²SCAN+rVV10 without spin, then relaxed each glass's atoms and volume at 0 K. Springs kept the hot anions from pairing. So fast a quench leaves more disorder than a real glass has, and the composition may really crystallise or unmix.", "cell": "Number 6 of 6. One cell's values scatter about the glass's.", "atoms_in_the_cell": {"Al": 9, "La": 16, "O": 65, "Ta": 11}, "structure": {"method": "A learned potential's quench, last relaxed in r²SCAN+rVV10 by our DFT code.", "cubic_cell_side_angstrom": 11.376, "positions_angstrom": {"Al": [[7.08, 8.83, 8.16], [10.39, 1.8, 8.93], [7.05, 2.99, 6.52], [7.24, 0.82, 8.76], [5.75, 11.14, 11.05], [11.36, 10.87, 5.69], [10.04, 8.64, 7.05], [2.81, 10.48, 0.42], [9.75, 1.94, 5.56]], "La": [[7.08, 6.11, 5.5], [1.77, 10.06, 8.38], [0.92, 3.45, 6.82], [0.27, 10.91, 2.6], [11.08, 7.4, 4.4], [8.22, 1.35, 1.38], [7.92, 10.63, 5.53], [9.77, 10.09, 9.93], [10.63, 6.92, 0.51], [2.55, 5.25, 0.24], [3.35, 1.92, 1.96], [4.46, 8.84, 5.84], [6.26, 6.48, 1.15], [5.45, 3.33, 9.97], [5.54, 10.44, 2.77], [3.44, 5.23, 4.32]], "O": [[7.18, 4.86, 9.96], [1.16, 1.71, 3.2], [8.03, 3.21, 2.99], [9.34, 8.67, 5.46], [4.38, 6.33, 6.3], [1.7, 0.52, 0.47], [6.5, 1.2, 10.4], [4.42, 8.5, 3.51], [8.05, 1.74, 5.82], [9.62, 6.25, 9.68], [8.94, 0.74, 9.16], [10.45, 2.04, 7.17], [7.07, 10.56, 0.67], [8.04, 10.88, 3.04], [0.64, 9.73, 4.56], [10.2, 8.65, 2.46], [5.79, 10.51, 4.99], [9.44, 3.17, 9.71], [4.01, 6.37, 10.0], [11.28, 7.4, 6.92], [2.82, 0.77, 9.04], [2.11, 7.27, 3.92], [7.86, 4.49, 7.21], [9.81, 11.0, 1.01], [3.2, 2.56, 6.14], [0.14, 0.43, 9.63], [4.26, 4.36, 8.27], [5.06, 10.21, 9.78], [6.23, 5.5, 3.31], [10.49, 3.25, 4.68], [1.54, 7.22, 1.18], [8.62, 5.67, 1.38], [1.35, 4.46, 4.71], [10.36, 3.15, 2.0], [10.15, 0.38, 4.82], [4.33, 11.35, 0.72], [7.07, 10.61, 8.0], [3.44, 10.75, 6.75], [6.5, 2.23, 8.01], [0.66, 2.83, 9.2], [6.58, 8.21, 6.58], [2.01, 3.97, 2.11], [3.88, 6.21, 2.03], [3.49, 0.4, 3.86], [10.53, 4.94, 7.8], [11.06, 5.46, 2.68], [7.18, 8.33, 2.4], [0.02, 8.26, 9.45], [4.26, 3.27, 3.55], [1.8, 5.71, 7.84], [6.28, 3.76, 5.15], [8.82, 8.58, 8.27], [10.92, 10.18, 7.25], [3.51, 8.16, 8.22], [0.74, 5.75, 10.31], [5.68, 4.03, 1.18], [9.03, 5.81, 4.34], [1.21, 0.73, 6.03], [3.03, 2.86, 10.98], [2.36, 9.73, 1.93], [8.89, 8.52, 0.1], [6.17, 7.94, 9.4], [4.52, 8.32, 0.57], [6.03, 1.64, 2.38], [2.62, 9.45, 10.42]], "Ta": [[1.74, 1.62, 10.17], [6.07, 3.51, 3.06], [3.03, 0.83, 5.61], [9.26, 4.71, 2.82], [3.63, 6.05, 8.06], [8.75, 4.68, 8.95], [4.44, 8.46, 10.03], [2.94, 7.87, 2.36], [8.56, 9.42, 1.77], [0.51, 3.47, 3.2], [0.0, 6.44, 8.69]]}}, "density": {"method": "The volume that VASP's r²SCAN+rVV10 gave after the learned potential's quench.", "known_error": "It was 4% from the measured density (root mean square) in 45 oxide glasses and dense films.", "g_per_cm3": 6.2}, "thermal_conductivity": {"method": "Calculated by the harmonic theory of Allen and Feldman, in r²SCAN+rVV10 without spin, by our plane-wave PAW DFT code. That relaxed the cell's atoms again at its volume, to 0.003 eV/Å, and found its force constants by perturbation theory, at 500 eV and Γ. They were interpolated to 4×4×4 wavevectors, with the long-ranged forces of the Born charges. A mode's diffusivity sums its couplings to the others by the heat flux, and we gave that sum's delta function a Gaussian's standard deviation of 1 meV, which is four spacings of the lower half of the modes. The modes have Bose–Einstein statistics, and the structure is frozen at every temperature. Anharmonicity, the long free paths of sound waves, any electrons' heat and a film's interfaces are left out.", "known_error": "It usually reads low, and it failed its check on films. For about 55 bulk oxide glasses at room temperature, it gave a median 0.8 of the measured value, and 0.65 to 1.1 for eight in ten. About a quarter of those were measured as diffusivities, which we multiplied by our own heat capacities. For 19 oxide and nitride films the median was 0.8 too, but that range was 0.5 to 1.6, and it predicted the changes between one laboratory's films no better than assuming none. In–Zn and In–Ga–Zn oxides read 0.45 to 0.75, and no oxide of Hf or Zr could be checked. Other temperatures are nearly unchecked, and the cold values can be much lower still, as Si₃N₄'s was at 100 K.", "cautions": ["Some of these results are doubtful; see the notes after them."], "at_300_k_w_per_m_k": 0.655, "along_x_y_and_z_at_300_k_w_per_m_k": [0.678, 0.66, 0.626], "by_temperature_w_per_m_k": {"100 K": 0.351, "150 K": 0.466, "200 K": 0.55, "250 K": 0.611, "300 K": 0.655, "400 K": 0.71, "500 K": 0.742, "600 K": 0.761}, "notes_on_the_results": {"cautions": ["In this cell, some interpolated modes away from Γ are imaginary, and are left out."]}}, "dielectric_response": {"method": "Perturbation theory in r²SCAN+rVV10 by our DFT code, on a shifted 2×2×2 mesh, with the ions' part from the harmonic modes at Γ. One soft mode can dominate that part in a cell.", "known_error": "These weren't themselves checked against measurements. In 356 oxide cells both constants were a median 2% above those of a method in VASP, whose static constant erred by about 25% against measured oxides. That one was 1.6 to 1.8 times too high for five of nine films with much La or Zr, and only 0.4 to 0.6 of the four highest measured constants, those of Nb₂O₅, SrTa₂O₆, LaLuO₃ and a bismuth borate.", "electronic_dielectric_constant": 3.81, "static_dielectric_constant": 18.0, "mean_born_charges_e": {"Al": 2.78, "La": 4.19, "O": -2.3, "Ta": 5.25}}, "run_times": ["r²SCAN+rVV10 relaxation, perturbation theory with a field and Allen–Feldman sums in our DFT code (101 atoms): 682 s on 16 vCPUs (AMD EPYC)."]}